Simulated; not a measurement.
{"formula": "KNa2LiH4", "space_group": "Cmcm", "property": "Bader charges", "method": {"name": "r²SCAN, with Bader's analysis of the density", "program": "our DFT code", "known_error": "In our tests on over 100 crystals, our DFT code's and VASP's mean charges of an element differed by 0.01 e in the median, and by about 0.3 e at most, in perchlorates, where our DFT code's match a calculation with all the electrons."}, "notes": ["A Bader charge is not an oxidation state: in a salt it's usually smaller, and in an alloy it also counts how the atoms share the space.", "Our own script averages the atoms' charges, and gives any maximum of the density on a bond between two like atoms of a non-metal or metalloid to those atoms.", "The remaining notes are on the crystal's structure and ground state.", "The gap in r²SCAN is typically 20 to 30% too narrow, by our tests."], "structure": {"cell": {"a": 3.449, "b": 11.771, "c": 11.597}, "sites": [["K", "4c", 0, 0.102, 0.25], ["Na", "8f", 0, 0.3662, 0.0431], ["Li", "4c", 0, 0.8314, 0.25], ["H", "4a", 0, 0, 0], ["H", "4c", 0, 0.4105, 0.25], ["H", "8f", 0, 0.2589, 0.6218]], "relaxed_in": "r²SCAN", "starting_structure": "a calculated one from the Alexandria database"}, "values": {"mean_charges_e": {"K": 0.79, "Na": 0.83, "Li": 0.86, "H": -0.83}, "mean_basin_volumes_Å3": {"K": 21.8, "Na": 10.0, "Li": 3.8, "H": 18.0}}, "ground_state": {"method": "r²SCAN", "program": "our DFT code", "energy_above_hull_meV_per_atom": 18, "magnetic_order": "none"}, "run_times": {"this_property": ["Our DFT code, r²SCAN single point with Bader charges (16 atoms, 192 k-points): 11 s on 4 vCPUs (Intel Xeon)."]}}